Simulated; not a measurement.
{"formula": "CuHF3", "space_group": "P2_1/c", "property": "effective masses", "method": {"name": "r²SCAN without spin–orbit coupling or phonons, as the bare bands' conductivity masses, averaged over each edge's carriers at 300 K", "program": "The DFT code and BoltzTraP2 26.3.1"}, "notes": ["A carrier's mass is the harmonic mean over directions.", "The distance to the next band is the least at one k-point, among the states within 0.1 eV of the edge.", "The moments are held in their order, which a real crystal may have lost at 300 K. Another order, even of nearly the same energy, can halve or double a heavy mass.", "Values are capped at 50 mₑ. A heavier mass is only rough, and the interpolation's noise can make it far too light.", "Coordinates of k are in the reciprocal axes of the conventional cell.", "The remaining notes are on the crystal's structure and ground state.", "r²SCAN can choose the wrong magnetic order, or give one to a crystal that really has none."], "caution": "Some of these results are doubtful; see the notes after them.", "structure": {"cell": {"a": 5.351, "b": 5.634, "c": 6.898, "beta": 93.03}, "sites": [["Cu", "4e", 0.1046, 0.2422, 0.0958], ["H", "4e", 0.4079, 0.7334, 0.402], ["F", "4e", 0.094, 0.1049, 0.347], ["F", "4e", 0.2242, 0.6189, 0.4625], ["F", "4e", 0.446, 0.1671, 0.6518]], "relaxed_in": "r²SCAN", "starting_structure": "a calculated one from the Alexandria database"}, "values": {"electron_mass_mₑ": 26, "electron_masses_by_direction_mₑ": {"along c": 12, "normal to the bc plane": 46, "along b": "over 50"}, "electron_density_of_states_mass_mₑ": 24, "effective_density_of_conduction_states_at_300_K_per_cm3": 2.9e+21, "conduction_bottom_at": "zone-boundary point k = (0, 0, 0.5)", "distance_to_the_next_conduction_band_of_its_spin_eV": 0.0, "hole_mass_mₑ": 33, "hole_masses_by_direction_mₑ": {"along b": 24, "at 3° from c": 27, "at 3° from the normal to the bc plane": "over 50"}, "hole_density_of_states_mass_mₑ": 24, "effective_density_of_valence_states_at_300_K_per_cm3": 2.9e+21, "valence_top_at": "Γ", "distance_to_the_next_valence_band_of_its_spin_eV": 0.0}, "ground_state": {"method": "r²SCAN", "program": "dft", "energy_above_hull_meV_per_atom": 25, "magnetic_order": "antiferromagnetic"}, "notes_on_the_results": {"notes": ["Electrons, whose edge lies at the zone-boundary point k = (0, 0, 0.5): 11.5 mₑ along c, 46.1 normal to the bc plane and 190 along b, with a harmonic mean of 26.2. Their density-of-states mass, with all bands and valleys, is 23.5 mₑ. At the edge's own wavevector, the next band of its spin lies 0.03 eV higher. Among the states within 0.1 eV of the edge, that vertical distance falls to zero.", "Holes, whose edge lies at Γ: 23.8 mₑ along b, 26.7 at 3° from c and 92 at 3° from the normal to the bc plane, with a harmonic mean of 33.2. Their density-of-states mass, with all bands and valleys, is 23.5 mₑ. At the edge's own wavevector, the next band of its spin lies 0.14 eV lower. Among the states within 0.1 eV of the edge, that vertical distance falls to zero.", "The gap of these bands, 1.66 eV, is well under HSE06's, 5.07, but HSE06 can overstate the gaps of such compounds, so either may be the nearer.", "The remaining notes are on the crystal's structure and ground state.", "Without a U, the gap in r²SCAN of a compound with moments on an open d shell can be several times too narrow."], "on_the_method": {"known_error": "We have no test on magnets or on bands as narrow as its electrons' and holes', whose masses depend strongly on the functional, and whose real carriers often hop as small polarons."}}, "run_times": {"this_property": ["r²SCAN single point with band energies, 5 runs (20 atoms, 200 k-points, spin-polarised): from 27 s (bands at 1 k-point) to 2.7 min (bands at 320 k-points) on 16 vCPUs (Intel Xeon), summing to 7.5 min.", "BoltzTraP2, band interpolation and Boltzmann transport (20 atoms, 8 bands, 181 irreducible k-points): 5 s on 4 vCPUs (AMD EPYC).", "Together these used 2.0 vCPU-hours."]}}